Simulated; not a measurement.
{"formula": "Sc3SiTe2", "space_group": "C2/m", "property": "relaxed structure and formation energy", "method": {"name": "r²SCAN", "program": "dft", "known_error": "On compounds other than oxides and halides in our tests, it missed measured formation enthalpies by 0.06 eV per atom and volumes by 1.6% on average. Its competing phases and elements may have used one too. Put on one zero, their energies agreed within 0.13 meV per atom in nine of ten, but about one magnetic run in fifty ended in another state."}, "notes": ["A learned potential took the relaxation's first steps, and DFT finished it. No distortion of lower symmetry was looked for, except any that an order of spins or orbitals brings, so the crystal may be unstable against one.", "The values with spin–orbit coupling rest on a further run, with no atom moved. All the others leave it out.", "The hull is built from a list of measured and predicted phases of these elements, in the same method. Most of those were relaxed by a learned potential and then loosely by DFT, which in a few left the potential's cell as it was.", "In our tests the cohesive energies of 22 transition metals missed by 0.4 eV per atom on average, and a compound carries its elements' errors in proportion.", "The states at the Fermi level are averaged over about 0.1 eV.", "A label such as Sc1 counts that element's sites, in the structure's order.", "The formation energy is relative to hcp Sc (ferromagnetic in r²SCAN, unlike the real metal; the moments lower it by about 40 meV per atom), diamond Si and trigonal Te.", "Our list of phases has no other structure of this formula, so none was compared."], "structure": {"cell": {"a": 7.023, "b": 12.166, "c": 7.117, "beta": 109.2}, "sites": [["Sc", "4i", 0.285, 0, 0.782], ["Sc", "8j", 0.2465, 0.3214, 0.7772], ["Si", "4g", 0, 0.3322, 0], ["Te", "2a", 0, 0, 0], ["Te", "2d", 0, 0.5, 0.5], ["Te", "4h", 0, 0.1602, 0.5]], "relaxed_in": "r²SCAN", "before_relaxation": {"source": "a calculated one from the Alexandria database", "space_group": "C2/m", "cell": {"a": 7.017, "b": 12.159, "c": 7.114, "beta": 109.18}, "sites": [["Sc", "4i", 0.2854, 0, 0.783], ["Sc", "8j", 0.2463, 0.3216, 0.7766], ["Si", "4g", 0, 0.3318, 0], ["Te", "2a", 0, 0, 0], ["Te", "2d", 0, 0.5, 0.5], ["Te", "4h", 0, 0.1594, 0.5]]}}, "values": {"formation_energy_eV_per_atom": -1.197, "energy_above_hull_meV_per_atom": 3, "cohesive_energy_eV_per_atom": 4.75, "band_gap_eV": 0.0, "states_at_fermi_level_per_eV_per_atom": 0.43, "unenhanced_sommerfeld_coefficient_mJ_per_K2_per_mol_of_atoms": 1.02, "density_g_per_cm3": 4.84, "volume_Å3_per_atom": 23.93, "magnetic_order": "none", "formation_energy_with_spin_orbit_eV_per_atom": -1.191, "band_gap_with_spin_orbit_eV": 0.0, "states_at_fermi_level_with_spin_orbit_per_eV_per_atom": 0.43, "dimensions_of_bonding": 3, "is_polar": false, "nearest_neighbours_Å": {"Sc–Si": 2.7, "Sc–Te": 2.88}, "neighbours": {"Sc1": "2 Si at 2.70 Å, 4 Te (1 at 2.88, 1 at 2.91 and 2 at 3.03 Å) and 1 Sc at 3.55 Å", "Sc2": "2 Si at 2.70 and 2.71 Å, 4 Te at 2.91 to 3.07 Å and 1 Sc at 3.60 Å", "Si": "6 Sc (4 at 2.70 and 2 at 2.71 Å) [octahedron, angles 82 to 93°]", "Te1": "6 Sc (2 at 2.91 and 4 at 2.92 Å) [TeSc₆ octahedron, angles 83 to 97°]", "Te2": "6 Sc (2 at 2.88 and 4 at 3.06 Å) [TeSc₆ octahedron, angles 82 to 98°]", "Te3": "6 Sc (2 at 2.91, 2 at 3.03 and 2 at 3.07 Å) [TeSc₆ octahedron, angles 82 to 100°]"}, "lowest_mixture_of_other_formulas": [{"formula": "Sc5Te6", "space_group": "P-3m1", "share_of_atoms": 0.458, "formation_energy_eV_per_atom": -1.433, "structure_is_by_analogy": true}, {"formula": "Sc5Si2Te2", "space_group": "Cmce", "share_of_atoms": 0.375, "formation_energy_eV_per_atom": -1.063, "structure_is_from": "Alexandria"}, {"formula": "ScSi", "space_group": "Cmcm", "share_of_atoms": 0.167, "formation_energy_eV_per_atom": -0.87, "structure_is_from": "the Materials Project"}], "energy_above_that_mixture_meV_per_atom": 3}, "notes_on_the_results": {"notes": ["The relaxed crystal is itself among the listed phases, one from Alexandria.", "No lower state came from starting with parallel spins."]}, "run_times": {"relaxation_and_ground_state": ["The learned potential PET-MAD, first guess at the structure, which DFT may not use (12 atoms): 12 s on 4 vCPUs (Intel Xeon).", "r²SCAN single point, 5 runs (12 atoms): from 17 s (32 k-points, spin-polarised) to 50 s (5×5×5 k-mesh, spin-polarised, light settings) on 4 vCPUs, summing to 2.2 min.", "r²SCAN relaxation (12 atoms, 135 k-points, 5 steps): 30 s on 4 vCPUs (Intel Xeon Gold 6455B).", "r²SCAN single point with band energies (12 atoms, 180 k-points, bands at 222 k-points): 18 s on 16 vCPUs (Intel Xeon).", "r²SCAN single point with density of states (12 atoms, 4×4×4 k-mesh, 8×8×8 k-mesh for the density of states): 26 s on 4 vCPUs (Intel Xeon 6975P-C).", "r²SCAN+SOC single point with density of states (12 atoms, 4×4×4 k-mesh, 8×8×8 k-mesh for the density of states): 4 s on one H100 GPU.", "Together these used 18 vCPU-minutes and 4 s of an H100."]}}